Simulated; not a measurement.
{"material": "amorphous In₅₉Zn₃₀Ga₁₁ oxide", "family": "amorphous oxide semiconductors", "design": {"base": "In", "second": "Zn", "second_percent": 30, "third": "Ga", "third_percent": 11, "fourth": null, "fourth_percent": 0}, "nominal_atomic_percent": {"Ga": 4.68, "In": 25.11, "O": 57.45, "Zn": 12.77}, "method": "One cell of this glass, which learned potentials quenched from the melt and DFT then relaxed. One cell's values scatter about the glass's. Springs kept the hot anions from pairing. So fast a quench leaves more disorder than a real glass has, and the composition may really crystallise or unmix. VASP then calculated the cells in r²SCAN+rVV10 at one k-point, without spin. A cell counts as relaxed if no force is over 0.15 eV/Å. A learned potential proposes how the ions follow a strain or a field, and directions in which it slides are pinned. That can leave one cell's modulus a fifth too high. The moduli are Voigt's averages, an upper bound. Neighbours are counted within 1.32 times the cation's usual distance to its three nearest anions, and their means are over the cations. The mean bond length averages each kind of bond's median. The formation energy is from the elements' crystals and molecules, whose runs had their own cutoff and k-meshes, with no correction. The electrons' responses are plain r²SCAN's. The spectrum is of independent electrons on a finer mesh, with the empty bands raised by HSE06's shift. Tauc's line is fitted where α is 30,000 to 200,000 per cm, and no gap is given where it ends well below the cells' lowest transitions. The index is at 633 nm, from ε∞ in a finite field, with that spectrum's dispersion.", "check_against_measurements": {"summary": "Against measurements on dense films and bulk glasses of oxides and oxynitrides, this method's mean error, and its root-mean-square error in a change, were: density 1% low and 5% (45 cases); Young's modulus 18% low and 21% (29 cases); index 1% high and 3% (34 cases); dielectric constant κ 3% low and 37% (76 cases); Tauc gap 13% low and 23% (31 cases, and 1 with no value). Over amorphous materials of all sorts, they were 1% high and 2% for 50 bond lengths, and 1% high and 13% for 53 coordination numbers. No formation energy or thermal conductivity was compared.", "properties": {"density": {"bar": "met", "least_change_taken_as_resolved": "12%"}, "Young's modulus": {"bar": "missed, with an error in a change of 21% (23% among films), against a bar of 11% and 64% for predicting no change", "least_change_taken_as_resolved": "26%"}, "refractive index": {"bar": "missed, with an error in a change of 4.1% among films, against a bar of 3.5% and 19% for predicting no change", "least_change_taken_as_resolved": "7%"}, "dielectric constant κ": {"bar": "missed, with an error in a change of 37% (45% among films), against a bar of 15% and 90% for predicting no change", "least_change_taken_as_resolved": "57%"}, "mean bond length": {"bar": "missed, with an error in a change of 2.7% among films, against a bar of 2% and 22% for predicting no change", "least_change_taken_as_resolved": "4%"}, "mean coordination number": {"bar": "missed, with an error in a change of 13% (15% among films), against a bar of 10% and 69% for predicting no change", "least_change_taken_as_resolved": "17%"}}}, "atoms_in_the_cell": {"Ga": 5, "In": 25, "O": 58, "Zn": 13}, "density_g_per_cm3": 6.383, "youngs_modulus_gpa": 102.567, "mean_coordination": 5.047, "mean_bond_length_angstrom": 2.098, "formation_energy_ev_per_atom": -1.732, "bulk_modulus_gpa": 118.674, "shear_modulus_gpa": 37.821, "failures": [], "structure_from_the_learned_potential": {"cubic_cell_side_angstrom": 10.932, "positions_angstrom": {"Ga": [[1.144, 8.37, 10.579], [10.575, 3.524, 8.872], [9.635, 10.822, 1.157], [0.113, 1.283, 6.655], [4.012, 5.34, 6.988]], "In": [[5.027, 10.904, 4.199], [5.737, 5.864, 1.916], [1.482, 0.065, 3.233], [3.52, 8.806, 2.24], [2.79, 5.526, 4.148], [7.56, 9.094, 3.186], [8.834, 7.385, 0.386], [10.025, 9.045, 5.83], [6.271, 0.573, 1.276], [5.74, 2.424, 6.968], [9.99, 9.937, 9.015], [8.728, 1.332, 4.111], [8.517, 5.751, 3.645], [7.206, 10.115, 6.739], [8.409, 3.869, 6.772], [3.301, 0.133, 7.302], [3.632, 6.147, 10.357], [9.141, 3.835, 1.207], [10.861, 7.958, 2.898], [5.978, 3.733, 3.983], [2.284, 0.554, 10.627], [4.277, 8.39, 8.191], [0.342, 5.24, 6.31], [0.399, 2.947, 3.483], [4.965, 3.194, 10.082]], "O": [[1.507, 3.997, 4.95], [6.228, 10.107, 10.672], [5.303, 10.025, 7.49], [7.991, 6.647, 9.651], [2.693, 9.052, 6.902], [3.537, 10.469, 9.307], [5.555, 9.85, 2.454], [9.818, 2.345, 7.55], [9.649, 5.032, 7.956], [5.473, 1.773, 2.983], [9.009, 0.189, 10.392], [6.502, 1.966, 10.692], [4.382, 7.305, 1.145], [3.714, 7.414, 4.0], [9.674, 5.972, 1.728], [1.202, 2.21, 9.69], [5.27, 7.295, 9.563], [10.39, 7.898, 9.854], [8.53, 10.475, 5.115], [9.252, 3.03, 3.129], [10.765, 1.369, 4.838], [0.671, 9.244, 4.37], [6.667, 4.079, 7.971], [2.756, 10.618, 1.521], [9.545, 9.002, 1.591], [7.312, 4.462, 2.261], [9.46, 4.854, 5.235], [2.371, 1.979, 3.493], [2.389, 7.652, 9.361], [8.082, 0.191, 2.359], [10.804, 7.31, 6.825], [4.443, 3.94, 5.772], [3.427, 2.385, 0.404], [0.378, 3.728, 1.568], [5.462, 5.006, 10.893], [4.298, 1.988, 8.462], [7.105, 7.576, 1.642], [3.833, 4.673, 8.701], [4.457, 1.175, 5.772], [5.071, 6.834, 6.883], [1.108, 4.272, 8.025], [1.993, 5.277, 0.188], [9.275, 3.227, 10.191], [3.162, 10.046, 4.078], [2.431, 6.154, 6.299], [0.716, 10.139, 10.333], [4.234, 4.472, 2.9], [1.938, 1.652, 6.831], [7.249, 2.656, 5.327], [10.898, 10.475, 7.215], [6.233, 9.193, 4.95], [9.039, 7.808, 4.116], [0.916, 6.214, 3.513], [6.417, 5.931, 4.15], [8.676, 8.898, 7.597], [7.096, 1.016, 7.953], [10.865, 0.802, 2.104], [1.488, 7.96, 1.403]], "Zn": [[5.861, 8.344, 0.187], [2.497, 3.012, 8.336], [1.69, 3.411, 0.178], [9.367, 6.939, 8.311], [8.113, 1.739, 9.536], [5.547, 0.178, 9.212], [5.449, 7.383, 5.075], [2.47, 8.517, 5.085], [0.869, 5.682, 1.636], [3.749, 2.57, 2.279], [2.914, 2.565, 5.327], [6.456, 5.698, 9.134], [1.571, 7.556, 7.619]]}}, "structure_relaxed_by_dft": {"cubic_cell_side_angstrom": 10.914, "positions_angstrom": {"Ga": [[1.141, 8.354, 10.572], [10.552, 3.545, 8.846], [9.641, 10.817, 1.15], [0.126, 1.287, 6.645], [4.018, 5.331, 6.968]], "In": [[5.023, 10.874, 4.196], [5.719, 5.86, 1.913], [1.475, 0.063, 3.241], [3.51, 8.782, 2.244], [2.791, 5.509, 4.138], [7.556, 9.085, 3.16], [8.821, 7.383, 0.378], [10.013, 9.044, 5.82], [6.269, 0.583, 1.28], [5.73, 2.413, 6.955], [9.974, 9.934, 9.006], [8.726, 1.335, 4.119], [8.501, 5.747, 3.64], [7.194, 10.102, 6.745], [8.386, 3.884, 6.749], [3.28, 0.119, 7.284], [3.62, 6.123, 10.337], [9.118, 3.825, 1.214], [10.826, 7.924, 2.901], [5.982, 3.713, 3.963], [2.274, 0.545, 10.611], [4.267, 8.366, 8.175], [0.35, 5.25, 6.279], [0.405, 2.953, 3.478], [4.969, 3.173, 10.076]], "O": [[1.51, 3.985, 4.948], [6.204, 10.11, 10.648], [5.29, 9.997, 7.468], [7.958, 6.662, 9.634], [2.681, 9.026, 6.889], [3.499, 10.412, 9.286], [5.542, 9.834, 2.435], [9.799, 2.359, 7.512], [9.611, 5.042, 7.943], [5.473, 1.77, 2.99], [8.977, 0.198, 10.374], [6.541, 2.026, 10.741], [4.36, 7.288, 1.134], [3.716, 7.391, 3.979], [9.664, 5.983, 1.73], [1.192, 2.193, 9.648], [5.256, 7.269, 9.545], [10.371, 7.886, 9.83], [8.527, 10.478, 5.142], [9.235, 3.036, 3.141], [10.781, 1.338, 4.816], [0.667, 9.224, 4.355], [6.653, 4.064, 7.965], [2.726, 10.569, 1.517], [9.519, 8.993, 1.601], [7.295, 4.454, 2.247], [9.453, 4.847, 5.22], [2.371, 1.972, 3.48], [2.385, 7.634, 9.351], [8.079, 0.205, 2.366], [10.789, 7.307, 6.787], [4.448, 3.922, 5.758], [3.42, 2.354, 0.396], [0.37, 3.726, 1.563], [5.438, 4.988, 10.887], [4.319, 1.947, 8.472], [7.09, 7.561, 1.638], [3.832, 4.639, 8.679], [4.453, 1.163, 5.767], [5.085, 6.824, 6.868], [1.11, 4.29, 7.996], [1.97, 5.257, 0.151], [9.269, 3.235, 10.178], [3.156, 10.029, 4.089], [2.438, 6.16, 6.28], [0.684, 10.132, 10.364], [4.222, 4.462, 2.89], [1.95, 1.665, 6.827], [7.239, 2.648, 5.328], [10.908, 10.456, 7.215], [6.243, 9.182, 4.932], [9.015, 7.802, 4.126], [0.905, 6.187, 3.525], [6.406, 5.911, 4.149], [8.664, 8.887, 7.596], [7.082, 1.017, 7.952], [10.875, 0.831, 2.084], [1.475, 7.91, 1.416]], "Zn": [[5.847, 8.337, 0.176], [2.497, 3.016, 8.323], [1.665, 3.386, 0.171], [9.33, 6.946, 8.277], [8.098, 1.757, 9.52], [5.51, 0.178, 9.186], [5.453, 7.38, 5.059], [2.46, 8.479, 5.078], [0.879, 5.679, 1.623], [3.746, 2.563, 2.269], [2.924, 2.552, 5.304], [6.448, 5.674, 9.128], [1.551, 7.546, 7.623]]}}, "run_times": ["melt and quench on the learned potential PET-MAD-S 1.6 (with VASP's single points, to correct its pressure), 6 runs (99 to 101 atoms): 2,450 to 5,186 s each on 16 vCPUs (AMD EPYC).", "r²SCAN+rVV10 relaxation in VASP, 6 runs (99 to 101 atoms): 1,041 to 5,382 s each on 16 vCPUs (AMD EPYC).", "r²SCAN response to a field in VASP, 4 runs (99 to 101 atoms): 1,969 to 5,386 s each on 16 vCPUs (AMD EPYC, Intel Xeon).", "r²SCAN+rVV10 force constants in VASP, 4 runs (99 to 101 atoms): 1,632 to 2,120 s each on 16 vCPUs (AMD EPYC).", "r²SCAN+rVV10 elastic constants in VASP, 6 runs (99 to 101 atoms): 2,479 to 4,650 s each on 16 vCPUs (AMD EPYC, Intel Xeon).", "HSE06 levels in VASP, 4 runs (99 to 101 atoms): 275 to 428 s each on 16 vCPUs (AMD EPYC).", "r²SCAN optical spectrum in VASP, 4 runs (99 to 101 atoms): 1,864 to 4,171 s each on 16 vCPUs (AMD EPYC)."]}